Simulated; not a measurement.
{"formula": "YScZn4", "space_group": "Immm", "property": "Bader charges", "method": {"name": "r²SCAN, with Bader's analysis of the density", "program": "our DFT code", "known_error": "In our tests on over 100 crystals, our DFT code's and VASP's mean charges of an element differed by 0.01 e in the median, and by about 0.3 e at most, in perchlorates, where our DFT code's match a calculation with all the electrons."}, "notes": ["A Bader charge is not an oxidation state: in a salt it's usually smaller, and in an alloy it also counts how the atoms share the space.", "Our own script averages the atoms' charges, and gives any maximum of the density on a bond between two like atoms of a non-metal or metalloid to those atoms.", "Electrons between the atoms, as in an electride, count as an atom's unless the density has a maximum there."], "structure": {"cell": {"a": 4.348, "b": 6.757, "c": 7.579}, "sites": [["Y", "2a", 0, 0, 0], ["Sc", "2d", 0.5, 0, 0.5], ["Zn", "8l", 0, 0.2366, 0.3338]], "relaxed_in": "r²SCAN", "starting_structure": "a calculated one from the Alexandria database"}, "values": {"mean_charges_e": {"Y": 1.61, "Sc": 1.54, "Zn": -0.79}, "mean_basin_volumes_Å3": {"Y": 15.9, "Sc": 12.4, "Zn": 20.8}}, "ground_state": {"method": "r²SCAN", "program": "our DFT code", "energy_above_hull_meV_per_atom": 32, "magnetic_order": "none"}, "notes_on_the_results": {"notes": ["The remaining notes are on the crystal's structure and ground state.", "The crystal lies 32 meV per atom above another structure of this formula, one built by analogy with a form of YMgZn₄, in space group P6/mmm."]}, "run_times": {"this_property": ["Our DFT code, r²SCAN single point with Bader charges (6 atoms, 768 k-points): 21 s on 4 vCPUs (Intel Xeon)."]}}